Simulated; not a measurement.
{"formula": "LiTa3O8", "space_group": "C2/c", "property": "point defect", "of": {"defect": "Mn on Li's site"}, "method": {"name": "DD-RSH-CAM supercell at one k-point, with the atoms relaxed from where r²SCAN left them after a search in PBEsol, and corrected for its size", "program": "VASP 6.6.1, with our DFT code for the band gap and the permittivities, and pydefect 0.10.1 for the correction", "known_error": "Only four levels of V to Ni in semiconductors were checked, which were 0.5 eV from measured ones on average and up to 1.2; those tests had no relaxation in the hybrid."}, "notes": ["Charges from +6 to 0 were calculated, in a supercell of 96 atoms whose images lie 10.1 Å apart. There, at one mean-value k-point, away from Γ, VASP relaxed 56 defect structures with PBEsol, and then, with r²SCAN, the best at each charge that the defect held. A relaxation stops, often at its first step in the second functional, once it is predicted to gain under 4 meV more in the first or 8 meV in the second, and that gain is counted. One that runs out of steps may have up to 50 meV left. The size correction (after Kumagai and Oba) uses a static permittivity of 24 to 30 by axis.", "The remaining notes are on the crystal's structure and ground state.", "In a wide-gap oxide of Ti, V, Nb, Ta, Mo or W, the gap in r²SCAN is typically 0 to 15% below the measured edge of absorption, by our tests."], "caution": "Some of these results are doubtful; see the notes after them.", "structure": {"cell": {"a": 9.429, "b": 11.565, "c": 5.045, "beta": 90.95}, "sites": [["Li", "4e", 0, 0.1571, 0.25], ["Ta", "4e", 0, 0.6692, 0.25], ["Ta", "8f", 0.2406, 0.0868, 0.7463], ["O", "8f", 0.1167, 0.197, 0.6048], ["O", "8f", 0.1166, 0.3219, 0.0754], ["O", "8f", 0.1325, 0.4365, 0.5817], ["O", "8f", 0.1461, 0.0491, 0.0639]], "relaxed_in": "r²SCAN", "starting_structure": "a calculated one from the Materials Project"}, "values": {"stable_charges": null, "transition_levels": null}, "ground_state": {"method": "r²SCAN", "program": "our DFT code", "energy_above_hull_meV_per_atom": 0, "magnetic_order": "none"}, "notes_on_the_results": {"notes": ["VASP then relaxed the perfect cell and eight of the defect's structures in DD-RSH-CAM, on the same lattice. The perfect cell's atoms moved by up to 0.05 Å, which gained 0.62 eV, and the defect's structures were given the same moves beforehand. The valence-band top is the perfect cell's highest level, moved by r²SCAN's step from its k-point to the true top. The gap of 6.21 eV is DD-RSH-CAM's by our DFT code on r²SCAN's structure, plus the 0.13 eV by which relaxing widened it at the cell's k-point. These values leave out spin–orbit coupling, which narrows the ground state's gap by 0.03 eV. DD-RSH-CAM's share of exact exchange falls from 100% at short range to 21% at long range, which is the inverse of the crystal's electronic permittivity, and is half way between at 0.3 Å. Where a band edge is made of d levels whose shell isn't full, DD-RSH-CAM's gap can be far too wide: by 1 to 3 eV in the monoxides from MnO to NiO (Liu et al., 2020, J. Phys.: Condens. Matter 32, 015502). In our tests it is 0.7 eV too wide in TiO₂, whose shell is empty, and in LiCoO₂, whose cobalt has no moment, it is 6.5 eV where HSE06 gives 4.2.", "With r²SCAN, VASP also ran the states that are stable or nearly so in a larger supercell, of 192 atoms whose images lie 13.7 Å apart, but at a charge of +4, a carrier that was held in the first cell didn't stay localised there. So they all keep the first cell's energies, of which that state's is less sure than usual.", "Its levels in DD-RSH-CAM aren't settled, since not every run finished soundly.", "Counting from the valence-band top, the study from r²SCAN's energies, in HSE06's gap of 4.9 eV, has (+5/+4) at 0.35 eV; (+4/+3) at 0.38 eV; (+3/+2) at 1.88 eV; (+2/+1) at 2.38 eV; (+1/0) not settled. That puts (+5/+4) 4.59 eV, (+4/+3) 4.56 eV, (+3/+2) 3.06 eV and (+2/+1) 2.56 eV below HSE06's conduction-band bottom.", "These further numbers aren't settled. By DD-RSH-CAM's own states, at +5, +4, +3, +2, +1 and 0, (+4/+2) lies 1.30 eV above the valence-band top, (+2/+1) lies 2.13 eV above the valence-band top and (+1/0) lies 0.64 eV below the conduction-band bottom."]}, "run_times": {"this_property": ["Our DFT code, r²SCAN DFPT permittivity and Born charges with their ground state (24 atoms, 36 k-points, further k-points of its own for the field's response): 13 s on 16 vCPUs (AMD EPYC).", "Our DFT code, RPA@r²SCAN dielectric matrix at one q-point with its ground state (24 atoms, 2 k-points, 1,147 empty bands, 150 eV screening cutoff): 29 s on 16 vCPUs (AMD EPYC).", "Our DFT code, DD-RSH-CAM single point (24 atoms, 24 k-points): 81 s on 16 vCPUs (AMD EPYC).", "Our DFT code, DD-RSH-CAM's screened stand-in single point with band energies (24 atoms, 24 k-points, bands at 6 k-points): 2.4 min on 16 vCPUs (AMD EPYC).", "Our DFT code, r²SCAN single point (24 atoms, 36 k-points): 7 s on 4 vCPUs (AMD EPYC 9R45).", "Our DFT code, HSE06 single point with band energies (24 atoms, 24 k-points, bands at 6 k-points): 64 s on 16 vCPUs (AMD EPYC).", "Our DFT code, r²SCAN single point with band energies (24 atoms, 90 k-points, bands at 4 k-points): 7 s on 16 vCPUs (AMD EPYC).", "Our DFT code, r²SCAN DFPT Γ-point phonons, permittivity and Born charges with their ground state (24 atoms, 36 k-points, further k-points of its own for the field's response): 52 s on 16 vCPUs (AMD EPYC).", "pydefect, finite-size charge corrections, 60 runs: 2 to 4 s each on 4 vCPUs, summing to 2.4 min.", "Its runs, timed or not, include those on the perfect crystal, and the semilocal search for the defect's structures."]}}